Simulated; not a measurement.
{"formula": "BaY2PdO5", "space_group": "P4/mbm", "property": "Seebeck coefficient against doping and temperature", "of": {"carriers": "holes"}, "method": {"name": "Boltzmann equation at a constant relaxation time, on r²SCAN's bands with spin–orbit coupling", "program": "The DFT code and BoltzTraP2 26.3.1"}, "notes": ["BoltzTraP2 interpolated the bands from 106 k-points that symmetry leaves distinct, and misses further points near the edges by about 1 meV.", "Each mass is that of one parabolic band with as many holes and the same conductivity or Seebeck coefficient.", "The values without an axis are for grains of all orientations side by side.", "While one sign of carrier conducts, the coefficient depends on how the relaxation time changes with energy, and not on its length. The second set of values has scattering in proportion to the density of states, which in doped crystals missed measurements by more, nearly always falling short, and sometimes had the wrong sign.", "Doping only moves the Fermi level in the static crystal's bands, which is crude at 10²¹ per cm³. Phonon drag and polarons are left out, and whether the crystal can be so doped or so heated isn't calculated.", "The remaining notes are on the crystal's structure and ground state.", "In our tests on compounds of Rh, Ir, Pd, Pt or Au with oxygen or a halogen, the gap in r²SCAN was typically 30 to 50% narrower than HSE06's, which may itself be too wide."], "caution": "Some of these results are doubtful; see the notes after them.", "values": {"net_doping_per_cm3": [1e+18, 1e+19, 1e+20, 1e+21], "seebeck_coefficient_microvolt_per_K": {"300 K": [748, 551, 358, 184], "600 K": [831, 633, 434, 238], "900 K": [862, 663, 465, 266]}, "seebeck_coefficient_with_scattering_by_density_of_states_microvolt_per_K": {"300 K": [610, 413, 228, 107], "600 K": [759, 560, 365, 187], "900 K": [823, 625, 427, 236]}, "seebeck_coefficient_by_axis_microvolt_per_K": {"a": {"300 K": [738, 540, 349, 181], "600 K": [826, 628, 430, 234], "900 K": [856, 658, 459, 260]}, "c": {"300 K": [765, 566, 371, 187], "600 K": [838, 640, 441, 244], "900 K": [869, 671, 472, 274]}}, "conductivity_over_relaxation_time_1e18_per_ohm_m_s": {"300 K": [0.0087, 0.087, 0.86, 8.6], "600 K": [0.0075, 0.075, 0.75, 7.2], "900 K": [0.0062, 0.062, 0.62, 6.0]}, "conductivity_over_relaxation_time_by_axis_1e18_per_ohm_m_s": {"a": {"300 K": [0.0079, 0.079, 0.78, 7.5], "600 K": [0.0065, 0.065, 0.64, 6.2], "900 K": [0.0053, 0.053, 0.52, 5.1]}, "c": {"300 K": [0.01, 0.1, 1.0, 11], "600 K": [0.0095, 0.095, 0.95, 9.3], "900 K": [0.0082, 0.082, 0.82, 8.0]}}, "fermi_level_below_the_valence_band_top_eV": {"300 K": [-0.14, -0.08, -0.02, 0.06], "600 K": [-0.36, -0.24, -0.12, 0.01], "900 K": [-0.6, -0.42, -0.24, -0.06]}, "conductivity_mass_in_electron_masses": {"300 K": [3.3, 3.3, 3.3, 3.3], "600 K": [3.8, 3.8, 3.8, 3.9], "900 K": [4.5, 4.5, 4.5, 4.7]}, "seebeck_mass_in_electron_masses": {"300 K": [7.2, 7.2, 7.5, 8.3], "600 K": [6.8, 6.8, 6.8, 6.6], "900 K": [5.8, 5.8, 5.8, 5.6]}, "highest_power_factor_over_relaxation_time_1e10_W_per_m_K2_s": {"300 K": 29, "600 K": 41, "900 K": 43}, "doping_at_that_power_factor_per_cm3": {"300 K": 1e+21, "600 K": 1e+21, "900 K": 1e+21}, "seebeck_coefficient_at_that_power_factor_microvolt_per_K": {"300 K": 184, "600 K": 238, "900 K": 266}, "gap_of_these_bands_eV": 2.51}, "structure": {"cell": {"a": 6.525, "c": 5.86}, "sites": [["Ba", "2a", 0, 0, 0], ["Y", "4h", 0.1736, 0.6736, 0.5], ["Pd", "2d", 0, 0.5, 0], ["O", "2b", 0, 0, 0.5], ["O", "8k", 0.3593, 0.8593, 0.2587]], "relaxed_in": "r²SCAN", "starting_structure": "a measured one from the Crystallography Open Database"}, "ground_state": {"method": "r²SCAN", "program": "dft", "energy_above_hull_meV_per_atom": 5, "magnetic_order": "none"}, "notes_on_the_results": {"notes": ["The bands have a gap of 2.51 eV, against a gap of 2.52 eV without spin–orbit coupling.", "Within 0.3 eV of their top, the valence bands have maxima at Z (one valley), at Z (one valley, 0.03 eV lower), at M (one valley, shared by 2 bands, 0.07 eV lower), at Z (one valley, 0.07 eV lower) and further off at other points. Valleys with a barrier of under 15 meV between them count as one.", "The highest power factor is sought among the dopings of 10¹⁷ to 10²¹ per cm³ that give the coefficient the carriers' own sign, and leave the Fermi level within 0.5 eV of the gap. At 300, 600 and 900 K it is still rising at one of those limits."], "on_the_method": {"known_error": "In our only tests with gaps over 1 eV in r²SCAN, on three oxides and TiCoSb, whose gaps reach 2.2 eV, it fell short of all 14 measured coefficients, typically by a third."}}, "run_times": {"this_property": ["r²SCAN+SOC single point with band energies, 2 runs (18 atoms, 36 k-points): 18 s (bands at 26 k-points) and 63 s (bands at 120 k-points) on 16 vCPUs (AMD EPYC).", "BoltzTraP2, band interpolation and Boltzmann transport (18 atoms, 14 bands, 106 irreducible k-points): 4 s on 4 vCPUs (AMD EPYC).", "BoltzTraP2, band interpolation and search for valleys (18 atoms, 14 bands, 106 irreducible k-points): 2 s on 4 vCPUs (AMD EPYC).", "Together these used 22 vCPU-minutes."]}}